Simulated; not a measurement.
{"material": "GaN with Sc on 25% of the cation sites, as a (0001) film at -1% biaxial strain", "series": ["GaN with n Sc on cation sites, in a cell of 48 formula units, as a film at -1% strain: the number n changes", "GaN with 12 Sc on cation sites, in a cell of 48 formula units, as a film: the strain changes"], "method": "Plane-wave PAW DFT in our DFT code, with static nuclei, in a neutral periodic cell of 48 formula units, Ga36Sc12N48. Structures were searched with the learned potential PET-MAD, which also proposed the steps, and relaxed on r²SCAN+rVV10's forces at the k-point (¼, ¼, ¼). Values in r²SCAN, PBEsol and LDA are each relaxed again in that functional, on its own lattice, and HSE06's are single points on the r²SCAN+rVV10 structures. Energies, gaps and charges are taken on four k-points that include Γ, after a search for lower electronic states, which also tries spin in the main method, and in the others if the gap is narrow. A gap is between the last filled and the first empty level there, a defect's included. The smooth cutoff is centred at 570 eV, or 510 eV in HSE06. The film is a bulk cell with no surfaces, whose plane is held at this strain from the same composition's stress-free wurtzite phase (positive is tensile). Its height is free. The cations are in one fixed quasi-random arrangement. Coordinations are Hoppe's effective ones, with their weighted bond lengths. The dopants' and vacancies' sites aren't searched again in the reversed state, so it can differ in energy. Uniform reversal is a climbing elastic band on which the columns of atoms along c are held in step. The atoms are otherwise free. A barrier is its top over the starting state. That top wasn't tested for a second unstable direction, so a lower way may lie beside it. The polarisation is half the charge that a reversal moves along c, by Berry phases. Those phases, and the images' and the reversed state's energies, are at (¼, ¼, ¼). The steepest slope is the field along c at which the band's own path would run downhill throughout. Nothing is relaxed in a field, so it only estimates the intrinsic coercive field. Real films switch by nuclei and moving walls, at lower fields. The free path holds no atoms, and its barrier depends on the cell's size. It was searched with PET-MAD, on which its way between the saddles rests. The other methods have only the saddle that is highest in the main one.", "known_errors": ["The checks against measurements give mean differences, for r²SCAN+rVV10 unless another method is named. Our marks were set beforehand. A value's is in brackets, and changes between compositions or stresses have to be within 50% of their size, with 80% going the right way.", "The polarisation, against the remanent one of AlScN, AlBN, AlYN, AlGdN, GaScN and ZnMgO films: 7% off on 15 values (mark 10%); the changes are 37% off; 6 of 6 go the right way. This met our marks.", "The steepest slope of a uniform reversal's energy against its polarisation, in stress-free cells, against alloy films' coercive fields: 4.0 times as large on 9 values (mark 50%). This missed our marks. In clamped AlScN it's 6 times. Films switch by nuclei and moving walls.", "That slope's relative changes, against those of coercive fields: the changes are 39% off; 12 of 14 go the right way. This met our marks.", "Barriers have no measured values. Other dopants weren't checked, nor the effects of vacancies.", "VASP's r²SCAN+rVV10 differs by 1% on 6 barriers (of 228 meV per formula unit on average).", "In undoped crystals, on 24 barriers (of 409 meV per formula unit on average), the differences from the RPA are 3% for r²SCAN+rVV10, 4% for r²SCAN, 8% for PBEsol, 4% for LDA and 2% for HSE06.", "The free path is searched twice, the second time harder, and the lower sound one is kept. ", "Our DFT code warns that the Berry phases' mesh is coarse, but 2×2×4 k-points changed 7 polarisations by 0.2% at most.", "Another quasi-random arrangement of the dopants changed 12 uniform barriers by 4% on average, and 19 meV per formula unit at most."], "starting_state": {"r²SCAN+rVV10": {"a_A": 3.234, "c_A": 5.238, "c_over_a": 1.62, "mean_u": 0.3796, "least_and_most_buckling_of_a_column_A": [0.5, 0.68], "volume_per_cation_site_A3": 23.73, "by_element": {"Ga": {"coordination": 4.0, "bond_A": 1.947, "bader_charge_e": 1.65}, "Sc": {"coordination": 4.0, "bond_A": 2.066, "bader_charge_e": 1.89}, "N": {"coordination": 3.9, "bond_A": 1.97, "bader_charge_e": -1.71}}, "mean_stress_in_the_plane_GPa": -3.5}, "gap_eV": {"r²SCAN+rVV10": 2.97, "HSE06": 3.81}}, "uniform_reversal": {"by the layered hexagonal structure": {"motion": "Each buckled layer flattens, and buckles the other way.", "barrier_meV_per_formula_unit": {"r²SCAN+rVV10": 444.5, "r²SCAN": 440.7, "PBEsol": 420.7, "LDA": 438.7, "HSE06": 448.3}, "polarisation_uC_per_cm2": {"r²SCAN+rVV10": 126.1, "r²SCAN": 125.7, "PBEsol": 126.2, "LDA": 128.6}, "steepest_slope_as_a_field_there_and_back_MV_per_cm": {"r²SCAN+rVV10": [34.7, 35.0], "r²SCAN": [34.3, 34.5], "PBEsol": [32.8, 33.0], "LDA": [34.4, 34.5]}, "reversed_state's_energy_meV_per_formula_unit": {"r²SCAN+rVV10": 2.0, "r²SCAN": 1.9, "PBEsol": 1.5, "LDA": 1.7}, "r²SCAN+rVV10": {"anions'_mean_travel_against_the_cations_A": 1.263, "effective_charge_of_an_anion_over_that_travel_e": -2.96, "images": {"charge_switched_uC_per_cm2": [0.0, 2.0, 6.7, 19.7, 43.6, 79.5, 126.6, 172.2, 207.1, 231.3, 245.0, 250.2, 252.3], "energy_meV_per_formula_unit": [0.0, 3.3, 18.1, 64.2, 174.6, 345.9, 444.5, 351.1, 185.3, 70.5, 21.6, 5.6, 2.0], "largest_force_left_eV_per_A": 0.03}}, "top": {"r²SCAN+rVV10": {"a_A": 3.234, "c_A": 4.993, "c_over_a": 1.544, "mean_u": 0.5005, "least_and_most_buckling_of_a_column_A": [-0.01, 0.0], "volume_per_cation_site_A3": 22.62, "by_element": {"Ga": {"coordination": 3.1, "bond_A": 1.84, "bader_charge_e": 1.68}, "Sc": {"coordination": 3.9, "bond_A": 2.024, "bader_charge_e": 1.88}, "N": {"coordination": 3.1, "bond_A": 1.873, "bader_charge_e": -1.73}}, "mean_stress_in_the_plane_GPa": -25.4}, "gap_eV": {"r²SCAN+rVV10": 2.58, "HSE06": 3.35}}}}, "lowest_free_path_found": {"search": "PET-MAD relaxed 10 paths, towards 1 reversed state. The one that was kept, by its r²SCAN+rVV10 top, began as the route by the layered hexagonal structure, taken by single columns. It has 21 high summits in PET-MAD, of which r²SCAN+rVV10 refined 1.", "barrier_meV_per_formula_unit": {"r²SCAN+rVV10": 101.8, "r²SCAN": 96.1, "PBEsol": 94.7, "LDA": 101.3, "HSE06": 93.6}, "r²SCAN+rVV10": {"barrier_eV_per_cell": 4.89, "barrier_over_the_lowest_uniform_one": 0.23, "columns_at_the_top": {"under a fifth of the way": 13, "on their way": 1, "over four fifths of the way": 10}}, "top": {"r²SCAN+rVV10": {"a_A": 3.234, "c_A": 5.332, "c_over_a": 1.649, "mean_u": 0.4832, "least_and_most_buckling_of_a_column_A": [-0.73, 0.72], "volume_per_cation_site_A3": 24.15, "by_element": {"Ga": {"coordination": 3.9, "bond_A": 1.937, "bader_charge_e": 1.66}, "Sc": {"coordination": 4.0, "bond_A": 2.062, "bader_charge_e": 1.89}, "N": {"coordination": 3.9, "bond_A": 1.961, "bader_charge_e": -1.71}}, "mean_stress_in_the_plane_GPa": -5.0}, "gap_eV": {"r²SCAN+rVV10": 2.63, "HSE06": 3.46}}}, "changes": {"from": "GaN with Sc on 25% of the cation sites, as a (0001) film at 0% biaxial strain", "the barrier to uniform reversal by the layered hexagonal structure, in meV per formula unit": {"r²SCAN+rVV10": 59.4, "r²SCAN": 55.1, "PBEsol": 57.8, "LDA": 62.1, "HSE06": 56.2, "methods_agree_on_the_sign": "yes"}, "the barrier on the lowest free path found, in meV per formula unit": {"r²SCAN+rVV10": 4.7, "r²SCAN": 4.1, "PBEsol": 4.5, "LDA": 5.1, "HSE06": 3.5, "methods_agree_on_the_sign": "yes"}, "the polarisation that reverses by the layered hexagonal structure, in μC/cm²": {"r²SCAN+rVV10": 4.8, "r²SCAN": 4.6, "PBEsol": 4.7, "LDA": 5.0, "methods_agree_on_the_sign": "yes"}}, "r²SCAN+rVV10_structure_at_the_top_by_the_layered_hexagonal_structure": {"cell_A": [[9.703, 0.0, 0.0], [0.0, 11.204, 0.0], [0.0, 0.0, 9.987]], "fractional_positions": {"Ga": "0.9951 0.0097 0.9699; 0.1569 0.2563 0.9472; 0.0018 0.1651 0.2298; 0.1664 0.4106 0.2392; 0.9959 0.9983 0.4682; 0.1596 0.2480 0.4881; 0.9888 0.1687 0.7074; 0.1560 0.4211 0.6998; 0.0011 0.4955 0.9828; 0.0059 0.6714 0.2138; 0.1638 0.9221 0.2085; 0.9939 0.5028 0.4588; 0.1611 0.7516 0.4704; 0.9948 0.6664 0.7278; 0.1602 0.9191 0.7294; 0.3276 0.1714 0.2142; 0.4971 0.4053 0.2237; 0.5071 0.2459 0.4817; 0.3307 0.4950 0.9661; 0.5025 0.7396 0.9718; 0.4992 0.9219 0.2134; 0.5046 0.7510 0.4684; 0.5056 0.9143 0.7253; 0.8379 0.2543 0.9807; 0.6665 0.1608 0.2005; 0.6703 0.9997 0.4701; 0.8286 0.2478 0.4577; 0.6753 0.1639 0.7404; 0.8382 0.4174 0.7195; 0.6705 0.5033 0.9753; 0.8349 0.7472 0.9791; 0.8372 0.9193 0.2211; 0.6716 0.4992 0.4670; 0.8359 0.7506 0.4609; 0.6787 0.6717 0.7179; 0.8371 0.9171 0.7177", "Sc": "0.1600 0.7512 0.9681; 0.3320 0.0024 0.9694; 0.5012 0.2553 0.9646; 0.3335 0.9991 0.4679; 0.3294 0.1685 0.7207; 0.5101 0.4198 0.7186; 0.3316 0.6626 0.2208; 0.3338 0.4940 0.4726; 0.3327 0.6702 0.7175; 0.6732 0.9908 0.9688; 0.8345 0.4144 0.2218; 0.6671 0.6689 0.2249", "N": "0.0000 0.0028 0.2218; 0.1635 0.2478 0.2230; 0.9955 0.1639 0.4714; 0.1505 0.4112 0.4670; 0.9982 0.0048 0.7167; 0.1482 0.2573 0.7130; 0.9971 0.1722 0.9663; 0.1664 0.4178 0.9726; 0.0130 0.5074 0.2209; 0.1642 0.7591 0.1983; 0.0006 0.6659 0.4718; 0.1561 0.9132 0.4659; 0.9966 0.5033 0.7211; 0.1545 0.7552 0.7405; 0.9885 0.6566 0.9703; 0.1550 0.9273 0.9724; 0.3322 0.0059 0.2206; 0.4981 0.2425 0.2033; 0.3339 0.1781 0.4899; 0.5163 0.4091 0.4925; 0.3337 0.9885 0.7179; 0.5125 0.2437 0.7426; 0.3200 0.1761 0.9457; 0.5023 0.4308 0.9497; 0.3355 0.4841 0.2450; 0.4954 0.7613 0.2272; 0.3311 0.6761 0.4701; 0.5115 0.9146 0.4735; 0.3237 0.4950 0.6944; 0.5152 0.7502 0.7134; 0.3385 0.6579 0.9690; 0.4973 0.9010 0.9657; 0.6682 0.9959 0.2033; 0.8320 0.2375 0.2294; 0.6661 0.1618 0.4641; 0.8335 0.4150 0.4526; 0.6717 0.9989 0.7361; 0.8286 0.2547 0.7095; 0.6800 0.1681 0.9770; 0.8336 0.4170 0.9891; 0.6524 0.4923 0.2155; 0.8459 0.7560 0.2319; 0.6691 0.6640 0.4543; 0.8317 0.9165 0.4688; 0.6856 0.5107 0.7273; 0.8378 0.7548 0.7086; 0.6711 0.6675 0.9889; 0.8490 0.9076 0.9704"}}, "run_times": ["one route's r²SCAN+rVV10 relaxations and elastic bands in our DFT code, with starts and steps from PET-MAD (96 atoms): 728 s on 8 vCPUs (AMD EPYC).", "a search for paths with PET-MAD, and its r²SCAN+rVV10 saddles in our DFT code, 2 runs (96 atoms): 3,341 to 14,040 s each on 8 vCPUs (AMD EPYC, Intel Xeon).", "r²SCAN+rVV10 single points in our DFT code, with a search for lower electronic states and Bader charges (96 atoms): 652 s on 8 vCPUs (Intel Xeon).", "the phases, bands and saddle relaxed again in r²SCAN, in our DFT code, with steps from PET-MAD (96 atoms): 1,086 s on 8 vCPUs (Intel Xeon).", "r²SCAN single points in our DFT code, with a search for lower electronic states (96 atoms): 234 s on 8 vCPUs (AMD EPYC).", "the phases, bands and saddle relaxed again in PBEsol, in our DFT code, with steps from PET-MAD (96 atoms): 376 s on 8 vCPUs (Intel Xeon).", "PBEsol single points in our DFT code, with a search for lower electronic states (96 atoms): 77 s on 8 vCPUs (Intel Xeon).", "the phases, bands and saddle relaxed again in LDA, in our DFT code, with steps from PET-MAD (96 atoms): 409 s on 8 vCPUs (Intel Xeon).", "LDA single points in our DFT code, with a search for lower electronic states (96 atoms): 92 s on 8 vCPUs (Intel Xeon).", "HSE06 single points in our DFT code, with a search for lower electronic states (96 atoms): 863 s on 16 vCPUs (AMD EPYC).", "r²SCAN+rVV10 single points in our DFT code, with a search for lower electronic states and Berry phases (96 atoms): 653 s on 8 vCPUs (AMD EPYC).", "r²SCAN single points in our DFT code, with a search for lower electronic states and Berry phases (96 atoms): 971 s on 8 vCPUs (Intel Xeon).", "PBEsol single points in our DFT code, with a search for lower electronic states and Berry phases (96 atoms): 141 s on 8 vCPUs (Intel Xeon).", "LDA single points in our DFT code, with a search for lower electronic states and Berry phases (96 atoms): 131 s on 8 vCPUs (AMD EPYC)."]}